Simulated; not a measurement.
{"formula": "La6Sn2CO", "space_group": "Fm-3m", "property": "optical response and colour of a metal", "method": {"name": "r²SCAN", "program": "dft", "known_error": "In our tests on 21 metals, its reflectance near 633 nm missed the measured one by 4 percentage points in the median, but by 19 to 28 in copper, TiN and AuAl₂, and in an earlier test by 38 in VN."}, "notes": ["The spectrum is that of independent particles, without local fields or spin–orbit coupling. The free electrons' damping isn't calculated, but taken as 0.1 eV. The transitions between bands are smeared by 0.1 eV, and their lifetimes, which would smooth peaks and dips, are left out.", "A reflectance is a flat surface's at normal incidence, and the colour is that of its mirror reflection in daylight. They and ε are means over polarisations. The film is free-standing and has that mean ε, and the sunlight is AM1.5G. The sphere is far smaller than the wavelength, and a value for a range is a mean over photon energy.", "r²SCAN misplaces the f levels of La, so the transitions from or to them are unreliable.", "The lowest plasmon is taken as the first energy at which ε₁ rises through zero with an ε₂ under 2, or under 5 if that zero is sharp. The strongest peak of energy loss can lie far higher. Over 8 eV ε₁ often grazes zero, so the plasmon can be many eV wide, and another zero could have counted. Its energy hasn't been tested against measurement."], "values": {"unscreened_plasma_energy_of_free_electrons_eV": 3.4, "lowest_plasmon_eV": 8.93, "interband_onset_eV": null, "reflectance_percent": {"450 nm": 46, "550 nm": 46, "633 nm": 43, "650 nm": 42}, "permittivity_at_633_nm": {"ε1": 6.4, "ε2": 15}, "interband_ε2": {"0.5 eV": 22, "0.75 eV": 22, "1 eV": 22, "1.25 eV": 15, "1.5 eV": 7.6, "2 eV": 15, "3 eV": 12, "5 eV": 8.7}, "colour_CIELAB": {"L*": 73, "a*": -2, "b*": -1, "C*": 3}, "sunlight_absorbed_by_an_opaque_piece_percent": 51, "daylight_through_a_10_nm_film_percent": 29, "absorption_of_a_small_sphere_in_water_um2_per_um3": {"400 to 700 nm": 16, "700 to 1350 nm": 9.5}, "mean_interband_ε2_from_800_to_2500_nm": 18}, "structure": {"cell": {"a": 10.278}, "sites": [["La", "24e", 0.2484, 0, 0], ["Sn", "8c", 0.25, 0.25, 0.25], ["C", "4a", 0, 0, 0], ["O", "4b", 0.5, 0.5, 0.5]], "relaxed_in": "r²SCAN", "starting_structure": "a calculated one from the Alexandria database"}, "ground_state": {"method": "r²SCAN", "program": "dft", "energy_above_hull_meV_per_atom": 0, "magnetic_order": "none"}, "notes_on_the_results": {"notes": ["The mean ε₁ first rises through zero at 1.46 eV, but with an ε₂ of 7.9 that is too damped to count as a plasmon. The lowest zero that is sharp, or has little loss, is the plasmon at 8.93 eV.", "Up to 8 eV, the mean ε₂ of the transitions between bands has local peaks of 16 at 2.3 eV and 5.2 at 6.8 eV. It is already over 1 at 0.3 eV, the lowest energy that is looked at, so no onset is given. A clear window, in which it stays under 1 just above the plasmon, is looked for only where the plasmon lies under 5 eV.", "Between 0.5 and 5 eV, a small sphere of it in water absorbs with its most prominent peak at 1.42 eV, where its cross-section for each volume is 18 μm² per μm³ and ε is −1.8 + 8.3i. By 5 eV that cross-section has risen further, to 54. The sphere's plasmon needs ε₁ near −3.5 and a small ε₂."]}, "run_times": {"this_property": ["r²SCAN single point with independent-particle optics (10 atoms, 6×6×6 k-mesh, 147 empty bands): 18 min on 4 vCPUs (AMD EPYC)."]}}